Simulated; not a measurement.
{"formula": "SrMnO3", "space_group": "P6_3mc", "property": "electric field gradients and quadrupole couplings", "method": {"name": "r²SCAN+U (U = 1.7 eV on Mn)", "program": "dft", "known_error": "In our tests on 74 crystals, none a known magnet or with a U, 83 quadrupole couplings lay typically 10% from the measured ones, but small ones can be far off, and in four salts with nearly degenerate d orbitals Fe's Mössbauer splittings were mostly 1.6 to 3 times too large."}, "notes": ["The gradients are for atoms at rest. Vzz is the tensor's principal value of largest size. A coupling is the size of eQVzz/h, for the isotope's tabulated quadrupole moment Q (Stone, IAEA, INDC(NDS)-0833, 2021).", "The gradients are those of the magnetic state, whose order, uneven filling of the orbitals or slight distortion can give a site a gradient or an asymmetry that the structure's symmetry forbids. Where it makes a site's atoms differ, the largest is given. An NQR line leaves out the hyperfine field of that order, which would split it.", "The remaining notes are on the crystal's structure and ground state.", "In our tests on oxides, the gap in r²SCAN with a U missed measured ones by 0.5 eV on average, and was about as often too wide as too narrow.", "r²SCAN+U can choose the wrong magnetic order, or give one to a crystal that really has none."], "values": {"sites": {"Sr": {"Vzz_1e21_V_per_m2": 3.86, "asymmetry": 0.0, "isotope": "87Sr", "quadrupole_coupling_size_MHz": 28.5, "highest_NQR_line_MHz": 4.74}, "Mn": {"Vzz_1e21_V_per_m2": -2.12, "asymmetry": 0.0, "Vzz_axis": "along c", "isotope": "55Mn", "quadrupole_coupling_size_MHz": 16.9, "highest_NQR_line_MHz": 5.07}, "O": {"Vzz_1e21_V_per_m2": -6.51, "asymmetry": 0.14, "isotope": "17O", "quadrupole_coupling_size_MHz": 4.03, "highest_NQR_line_MHz": 1.2}}}, "structure": {"cell": {"a": 5.479, "c": 4.846}, "sites": [["Sr", "2b", "1/3", "2/3", 0], ["Mn", "2a", 0, 0, 0.1644], ["O", "6c", 0.1536, 0.8464, 0.411]], "relaxed_in": "r²SCAN+U (U = 1.7 eV on Mn)", "starting_structure": "a calculated one from the Alexandria database"}, "ground_state": {"method": "r²SCAN+U", "program": "dft", "energy_above_hull_meV_per_atom": 49, "magnetic_order": "antiferromagnetic"}, "notes_on_the_results": {"notes": ["By Löwdin's projections, Mn's d orbitals hold 5.07 electrons, and dxy + dx²−y² − (dxz + dyz)/2 − dz² is −0.01, with z along the axis of Vzz. These counts move charge from anions to cations, so they compare only between sites with like neighbours, and to about 0.03 electron. A positive imbalance makes Vzz more positive, but uneven p orbitals, which aren't counted, often outweigh it.", "The remaining notes are on the crystal's structure and ground state.", "The crystal lies 49 meV per atom above another structure of this formula, one from the Materials Project in space group C222_1."]}, "run_times": {"this_property": ["r²SCAN+U single point with electric field gradients (20 atoms, 150 k-points, spin-polarised): 25 s on 16 vCPUs (Intel Xeon).", "r²SCAN+U single point (20 atoms, 150 k-points, spin-polarised): 35 s on 16 vCPUs (Intel Xeon).", "Together these used 16 vCPU-minutes."]}}